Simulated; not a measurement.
{"formula": "NaSrZn2F8", "space_group": "I-4", "property": "Bader charges", "method": {"name": "r²SCAN, with Bader's analysis of the density", "program": "our DFT code", "known_error": "In our tests on over 100 crystals, our DFT code's and VASP's mean charges of an element differed by 0.01 e in the median, and by about 0.3 e at most, in perchlorates, where our DFT code's match a calculation with all the electrons."}, "notes": ["A Bader charge is not an oxidation state: in a salt it's usually smaller, and in an alloy it also counts how the atoms share the space.", "Our own script averages the atoms' charges, and gives any maximum of the density on a bond between two like atoms of a non-metal or metalloid to those atoms.", "Electrons between the atoms, as in an electride, count as an atom's unless the density has a maximum there.", "The remaining notes are on the crystal's structure and ground state.", "Without a U, r²SCAN can turn an insulating oxide or halide with moments into a metal.", "r²SCAN can give a metal moments that are too large, or that the real one lacks, and can choose the wrong order."], "values": {"mean_charges_e": {"Na": 0.92, "Sr": 1.73, "Zn": 1.59, "F": -0.73}, "mean_basin_volumes_Å3": {"Na": 8.2, "Sr": 15.7, "Zn": 9.5, "F": 15.0}}, "structure": {"cell": {"a": 5.433, "c": 11.035}, "sites": [["Na", "2a", 0, 0, 0], ["Sr", "2c", 0, 0.5, 0.25], ["Zn", "2b", 0, 0, 0.5], ["Zn", "2d", 0, 0.5, 0.75], ["F", "8g", 0.1666, 0.2477, 0.8317], ["F", "8g", 0.1762, 0.7505, 0.421]], "relaxed_in": "r²SCAN", "starting_structure": "a calculated one from the Alexandria database"}, "ground_state": {"method": "r²SCAN", "program": "our DFT code", "energy_above_hull_meV_per_atom": 74, "magnetic_order": "ferromagnetic", "kind_of_order_is_decided_in_this_method": false}, "notes_on_the_results": {"notes": ["The remaining notes are on the crystal's structure and ground state.", "The ground state's Fermi level lies about 0.2 eV below a gap of about 5.9 eV, with 1 hole between them for every 12 atoms."]}, "run_times": {"this_property": ["Our DFT code, r²SCAN single point with Bader charges (12 atoms, 600 k-points, spin-polarised): 60 s on 16 vCPUs (Intel Xeon)."]}}